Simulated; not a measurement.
{"formula": "Hf3Ru4Sn", "space_group": "Pmmm", "property": "band gap", "method": {"name": "HSE06, without phonons or spin–orbit coupling, but for the values that name the coupling", "program": "dft", "known_error": "In our tests HSE06 closed several narrow gaps, of up to 0.3 eV, and an optical one of 0.75 eV. A zero can also be false where the real crystal has a lower symmetry."}, "structure": {"cell": {"a": 3.25, "b": 4.521, "c": 9.098}, "sites": [["Hf", "1a", 0, 0, 0], ["Hf", "2r", 0, 0.5, 0.254], ["Ru", "1f", 0.5, 0.5, 0], ["Ru", "1h", 0.5, 0.5, 0.5], ["Ru", "2s", 0.5, 0, 0.2485], ["Sn", "1c", 0, 0, 0.5]], "relaxed_in": "r²SCAN", "starting_structure": "a calculated one from the Alexandria database"}, "values": {"band_gap_eV": 0.0, "band_gap_with_spin_orbit_eV": 0.0}, "ground_state": {"method": "r²SCAN", "program": "dft", "energy_above_hull_meV_per_atom": 37, "band_gap_eV": 0.0, "band_gap_with_spin_orbit_eV": 0.0, "magnetic_order": "none"}, "notes_on_the_results": {"notes": ["When HSE06 is made self-consistent with spin–orbit coupling, there is still no gap."]}, "run_times": {"this_property": ["HSE06 single point with band energies (8 atoms, 120 k-points, bands at 8 k-points): 20 s on 16 vCPUs (AMD EPYC).", "r²SCAN+SOC single point with band energies (8 atoms, 210 k-points, with a search for the band edges over many further k-points): 21 s on 16 vCPUs (AMD EPYC).", "HSE06+SOC single point with band energies (8 atoms, 120 k-points, bands at 4 k-points): 2.1 min on 32 vCPUs (AMD EPYC).", "Together these used 79 vCPU-minutes."]}}